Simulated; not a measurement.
{"formula": "Ba2SrTeO6", "space_group": "R-3", "property": "point defect", "of": {"defect": "La on Ba's site"}, "method": {"name": "HSE06 supercell at one k-point, with the atoms held where r²SCAN left them after a search in PBEsol, and corrected for its size", "program": "VASP 6.6.1, with our DFT code for the band gap and the permittivities, and pydefect 0.10.1 for the correction", "known_error": "Twenty donors' levels were 0.13 eV from measured ones on average, but the eight deeper than 0.1 eV were 0.3 off and the worst 1.2."}, "notes": ["Charges from +1 to −1 were calculated, in a supercell of 60 atoms whose images lie 10.4 Å apart. There, at one mean-value k-point, away from Γ, VASP relaxed twelve defect structures with PBEsol, and then, with r²SCAN, the best at each charge that the defect held. A relaxation stops, often at its first step in the second functional, once it is predicted to gain under 4 meV more in the first or 8 meV in the second, and that gain is counted. One that runs out of steps may have up to 50 meV left. The size correction (after Kumagai and Oba) uses a static permittivity of 15.0 to 19.5 by axis.", "Where La has a partly filled d or f shell, its levels are less sure, since its structures and spins come from semilocal functionals, and a hybrid too can misplace such a shell.", "This La has its usual valence at a charge of +1, so at −1 the last electrons may be trapped on the host's atoms beside it. Only the nearest neighbours are listed, so longer bonds may be left out.", "The remaining notes are on the crystal's structure and ground state.", "The gap in r²SCAN is typically 20 to 30% too narrow, by our tests."], "caution": "Some of these results are doubtful; see the notes after them.", "values": {"host_band_gap_eV": 5.28, "stable_charges": [1, -1], "transition_levels": [{"charges": "+1/-1", "above_valence_band_eV": 4.11, "below_conduction_band_eV": 1.17}]}, "structure": {"cell": {"a": 6.113, "c": 14.745}, "sites": [["Ba", "6c", 0, 0, 0.2516], ["Sr", "3a", 0, 0, 0], ["Te", "3b", 0, 0, 0.5], ["O", "18f", 0.0399, 0.4721, 0.2422]], "relaxed_in": "r²SCAN", "starting_structure": "a calculated one from the Materials Project"}, "ground_state": {"method": "r²SCAN", "program": "our DFT code", "energy_above_hull_meV_per_atom": 0, "magnetic_order": "none"}, "notes_on_the_results": {"notes": ["VASP then ran HSE06 on three of the defect's structures and on the perfect cell, with the atoms held. Those are the states that were stable in r²SCAN or might become so, with any other spin that lay lowest in PBEsol but that neither of the two could hold, and the hybrid hasn't tested any other charge. The valence-band top is the perfect cell's highest level, moved by r²SCAN's step from its k-point to the true top, and the gap of 5.3 eV is HSE06's by our DFT code. These values leave out spin–orbit coupling, which hardly changes the ground state's gap.", "As the Fermi level rises through the gap, the defect's charge goes from +1 to −1. (+1/−1) lies 4.11 eV above the valence-band top and 1.17 eV below the conduction-band bottom. It takes more than one electron at once (negative U), and there the charge 0 lies 0.43 eV higher.", "Counting from the valence-band top, the study from r²SCAN's energies, in the same gap, has (+1/0) at 3.91 eV; (0/−1) unsettled at 4.46 eV. That study's energy at a charge of 0 isn't plain r²SCAN's, whose self-interaction tends to spread a carrier. The trapped electron's energy is taken from its orbital, as calculated in the same structure without that carrier. Not all of that study's levels are settled.", "At a charge of +1, it has 9 O at 2.49 to 3.41 Å, where Ba had 12 O at 2.78 to 3.36 Å (of which 3 O are now 3.31 to 3.38 Å away). At a charge of −1, it has 9 O at 2.13 to 3.46 Å, where Ba had 12 O at 2.78 to 3.36 Å (of which 3 O are now 3.23 to 3.31 Å away), and one O atom has moved 1.1 Å towards the defect's site.", "With self-interaction taken out, the study in r²SCAN traps an electron 1.37 eV from the conduction-band bottom, at a charge of 0. Methods can differ by half an eV or more on such a carrier, even on one structure.", "HSE06 often makes so wide a gap too narrow, by a few tenths of an eV or, in the widest, by over 2 eV, so levels may lie further from one edge or both than is given, and one just inside the true gap may be missed."]}, "run_times": {"this_property": ["Our DFT code, r²SCAN single point (10 atoms, 4×4×4 k-mesh): 6 s on 4 vCPUs (AMD EPYC).", "Our DFT code, HSE06 single point with band energies (10 atoms, 3×3×3 k-mesh, bands at 4 k-points): 30 s on 16 vCPUs (AMD EPYC).", "Our DFT code, r²SCAN single point with band energies (10 atoms, 5×5×5 k-mesh, bands at 4 k-points): 7 s on 4 vCPUs (AMD EPYC).", "Our DFT code, r²SCAN DFPT Γ-point phonons, permittivity and Born charges with their ground state (10 atoms, 4×4×4 k-mesh, further k-points of its own for the field's response): 24 s on 16 vCPUs (AMD EPYC).", "pydefect, finite-size charge corrections, 20 runs: 2 to 3 s each on 4 vCPUs, summing to 48 s.", "Its runs, timed or not, include those on the perfect crystal, and the semilocal search for the defect's structures."]}}